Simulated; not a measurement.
{"material": "amorphous SiO₂/largely crystalline HfO₂ with an oxide layer of 75% Zr and 25% Lu", "family": "dipole layers between amorphous silica and largely crystalline hafnia", "design": {"dopant": "Zr", "codopant": "Lu", "share": 25}, "added_cations_1e14_per_cm2": {"Lu": 1.81, "Zr": 5.44}, "method": "Learned potentials made this structure. NEP89 quenched the two films, and PET-MAD relaxed them, and then, with every mass set to 25 u, melted the middle of the stack at 5000 K, held it at 3200 K for 4.5 ps, cooled it to 1400 K in 9 ps and then to 100 K, and relaxed it. r²SCAN at 500 eV (PAW, Γ point, dipole correction) then relaxed it for up to 12 steps, towards 0.12 eV/Å. Atoms tagged 0 stayed where the potentials put them, and those tagged 2 moved as one body. The undoped stacks' and crystalline oxides' values were calculated beforehand in the DFT code, with the same PAW files. A threshold shift is the vacuum step of a blank, which is the same stack with a layer of HfO₂, less this stack's.", "check_against_measurements": "This method missed its check: for six elements, differences between mean shifts were 0.32 V off, where 0.25 was allowed and predicting no change gives 0.44. That supports a large change's direction, and not its size. The other quantities are unchecked. No measured shift was compared for Lu. No measured shift was compared for Zr.", "limits": "There is no silicon channel, gate metal or fixed charge, and the layer was put at the interface by hand. The potentials have no explicit long-range electrostatics. PET-MAD's energies favour large dipoles more than r²SCAN's do, so it probably exaggerates differences between layers. The slab's free faces can set its gap. The melt's height is fixed by an assumed volume for each oxide, which the added thickness mostly repeats.", "note": "This is one small glass. Its step scatters from glass to glass by 0.6 to 1.2 V, depending on the layer, so only the mean of many is a prediction. A state's shares are as the DFT code divides it among the atoms, and another division would give other shares.", "zero_of_the_shifts": "The blank only adds HfO₂ to HfO₂, which should shift nothing, yet its vacuum step lies 0.26 ± 0.05 V from that of the stack with no layer, for an unknown cause. So the zero of these shifts is unsure by about that much, and those from the blank were mostly more negative than the measured ones. This layer's mean shift is negative from the blank and positive from the stack with no layer, so the calculation doesn't show which way it moves a threshold.", "threshold_shift_of_all_cells_V": {"mean": -0.093, "standard_error": 0.061, "cells": 127, "mean_from_the_stack_with_no_layer": 0.165}, "r2SCAN": {"vacuum_step_hafnia_less_silica_eV": -1.05, "slab_gap_eV": 4.206, "highest_filled_state_shares": {"O": 0.94, "Si": 0.02, "Hf": 0.01, "Lu": 0.03, "Zr": 0.0}, "lowest_empty_state_shares": {"O": 0.4, "Si": 0.0, "Hf": 0.59, "Lu": 0.0, "Zr": 0.01}, "threshold_shift_V": -0.499, "largest_force_left_eV_per_angstrom": 0.115, "dopants": {"Lu": {"effective_coordination_number": 4.81, "oxygen_bond_angstrom": 2.194, "share_of_its_oxygens_on_Si": 0.8, "share_of_its_oxygens_on_Hf": 0.4}, "Zr": {"effective_coordination_number": 4.8, "oxygen_bond_angstrom": 2.044, "share_of_its_oxygens_on_Si": 0.41, "share_of_its_oxygens_on_Hf": 0.59}}, "Si_O_Si_bridges": 38, "oxygens_on_one_Si": 20, "O_O_bonds": 0}, "structure_from_the_learned_potentials": {"cell_angstrom": [10.5, 10.5, 29.0], "elements": "O O Si O O O O O O O Si O O O Si Si O O Si Si O O Si Si O O Si O Si Si O Si Si Si Si Si O Si Si O Si O Si O O O O O Si O O O O O O Si O O O O O O O Si O O Si O O O O O Hf O O Hf O O O O O Hf Hf Hf O Hf O O O O Hf O O O Hf O O Hf Hf O O O O O O O Hf O O O Hf Hf Hf O O O O O O O O Hf O O O Hf Hf Hf O Hf O Hf O O Hf O O O O Hf Hf Hf O O O Lu Zr Zr O Zr O O Zr O Zr O Lu O O O O Zr O O O O O", "tags": "01011101001011010000100101111100011100000000010100001111011111011111100021121221221111222221221111221121121221112112212122112112122221121122122111111111111111111111111", "positions_angstrom": [[8.918, 8.432, 8.267], [5.478, 8.992, 12.944], [9.775, 1.052, 7.033], [8.113, 10.323, 9.955], [7.273, 7.884, 17.89], [6.085, 0.15, 11.149], [4.837, 8.443, 7.865], [1.494, 2.509, 16.611], [6.283, 1.078, 8.481], [0.777, 1.049, 6.446], [7.746, 7.902, 16.296], [5.702, 6.305, 5.436], [0.037, 9.173, 10.119], [7.358, 7.984, 11.43], [7.134, 6.383, 6.309], [3.152, 5.987, 15.57], [3.78, 4.45, 5.182], [2.109, 9.531, 5.321], [1.842, 8.138, 6.162], [5.511, 2.351, 7.835], [8.365, 6.374, 16.251], [2.535, 3.349, 7.135], [4.111, 5.93, 5.832], [8.414, 3.804, 10.448], [6.579, 3.515, 7.612], [0.695, 10.423, 15.681], [2.623, 0.736, 10.458], [2.226, 6.708, 10.907], [9.833, 10.138, 16.431], [9.437, 9.831, 9.193], [4.159, 5.885, 7.456], [8.142, 3.76, 7.334], [2.794, 3.078, 8.704], [3.263, 3.158, 12.173], [3.27, 5.601, 10.387], [0.056, 3.181, 12.798], [8.94, 2.442, 6.734], [2.239, 0.499, 6.019], [9.228, 8.556, 6.676], [8.087, 7.658, 5.907], [5.133, 6.892, 8.299], [8.111, 5.044, 6.309], [3.501, 2.99, 5.871], [4.367, 2.756, 8.904], [4.866, 2.257, 6.361], [1.71, 0.069, 11.576], [2.849, 6.98, 5.513], [7.728, 5.193, 10.991], [3.508, 9.333, 8.194], [3.264, 0.193, 7.3], [6.653, 6.576, 7.851], [2.259, 8.384, 7.731], [9.672, 6.789, 11.756], [1.665, 3.111, 12.391], [4.594, 6.441, 9.79], [6.81, 9.379, 12.086], [0.204, 7.961, 6.219], [2.509, 4.52, 9.409], [7.441, 2.444, 10.482], [7.512, 6.245, 13.38], [9.065, 8.807, 16.029], [3.787, 4.571, 11.57], [8.663, 4.085, 8.845], [6.97, 0.961, 9.989], [3.401, 9.979, 9.694], [10.459, 4.319, 13.983], [8.086, 6.544, 11.872], [2.01, 1.829, 9.396], [3.662, 1.723, 11.345], [9.102, 10.183, 6.424], [2.8, 1.732, 5.088], [9.939, 0.973, 8.653], [10.316, 8.041, 23.485], [6.78, 10.442, 18.283], [4.362, 2.318, 17.046], [6.816, 2.793, 23.487], [1.461, 10.425, 20.124], [1.569, 4.086, 23.859], [3.316, 1.318, 22.098], [1.57, 7.896, 20.118], [10.314, 9.292, 21.901], [3.316, 2.792, 23.485], [4.795, 3.173, 15.344], [10.354, 8.98, 19.807], [3.374, 6.788, 14.203], [8.678, 6.366, 18.501], [8.566, 1.647, 23.912], [3.316, 6.569, 22.1], [6.817, 6.568, 22.099], [8.564, 9.336, 23.859], [8.566, 5.456, 22.387], [0.776, 8.706, 13.27], [10.317, 6.57, 22.096], [1.565, 1.645, 23.91], [1.5, 1.215, 18.12], [5.194, 7.936, 19.714], [3.285, 0.134, 18.277], [10.34, 3.724, 19.791], [3.316, 8.042, 23.487], [5.066, 1.646, 23.911], [10.371, 7.538, 18.286], [8.556, 7.848, 20.013], [10.316, 1.319, 22.099], [6.864, 2.504, 18.204], [7.821, 10.266, 13.01], [5.067, 6.896, 23.911], [4.946, 6.421, 18.37], [6.815, 9.291, 21.903], [10.315, 4.043, 21.905], [10.216, 2.209, 18.461], [6.874, 9.046, 19.753], [8.118, 4.738, 14.806], [6.817, 8.041, 23.486], [1.537, 5.138, 20.259], [1.87, 2.619, 19.527], [5.062, 4.087, 23.86], [8.563, 4.088, 23.861], [6.046, 1.46, 14.695], [6.816, 1.319, 22.1], [4.985, 2.672, 19.882], [8.568, 6.895, 23.912], [5.066, 0.206, 22.386], [8.604, 10.436, 20.196], [1.7, 6.088, 16.4], [3.316, 4.042, 21.902], [3.365, 3.895, 19.878], [6.787, 3.872, 19.756], [1.565, 0.206, 22.384], [5.061, 5.216, 20.26], [5.066, 5.456, 22.387], [5.065, 9.336, 23.86], [8.565, 0.207, 22.386], [6.816, 4.041, 21.904], [5.046, 10.411, 20.252], [3.28, 9.15, 19.738], [1.564, 9.336, 23.858], [10.485, 4.976, 18.159], [8.691, 5.155, 20.165], [3.316, 9.29, 21.902], [10.316, 2.792, 23.487], [1.606, 6.477, 18.573], [1.565, 5.456, 22.387], [1.565, 6.896, 23.912], [8.489, 2.707, 20.119], [3.33, 5.143, 18.352], [4.772, 0.633, 13.146], [8.037, 1.318, 14.31], [0.753, 7.941, 11.506], [6.776, 5.359, 18.38], [8.433, 1.301, 18.596], [4.559, 6.411, 16.36], [6.536, 8.323, 15.398], [5.153, 1.195, 18.47], [6.194, 4.543, 15.231], [0.648, 4.161, 16.062], [8.746, 0.864, 16.257], [5.449, 7.13, 14.163], [10.25, 10.227, 18.043], [3.207, 7.727, 18.265], [3.059, 0.305, 14.142], [10.248, 1.668, 13.426], [1.236, 0.075, 13.666], [3.122, 4.36, 15.325], [4.208, 2.813, 13.427], [9.209, 3.805, 16.166], [9.716, 3.49, 11.403], [7.979, 3.115, 13.635]]}, "structure_after_r2SCAN": {"cell_angstrom": [10.5, 10.5, 29.0], "elements": "O O Si O O O O O O O Si O O O Si Si O O Si Si O O Si Si O O Si O Si Si O Si Si Si Si Si O Si Si O Si O Si O O O O O Si O O O O O O Si O O O O O O O Si O O Si O O O O O Hf O O Hf O O O O O Hf Hf Hf O Hf O O O O Hf O O O Hf O O Hf Hf O O O O O O O Hf O O O Hf Hf Hf O O O O O O O O Hf O O O Hf Hf Hf O Hf O Hf O O Hf O O O O Hf Hf Hf O O O Lu Zr Zr O Zr O O Zr O Zr O Lu O O O O Zr O O O O O", "tags": "01011101001011010000100101111100011100000000010100001111011111011111100021121221221111222221221111221121121221112112212122112112122221121122122111111111111111111111111", "positions_angstrom": [[8.918, 8.432, 8.267], [5.415, 8.946, 12.796], [9.775, 1.052, 7.033], [8.127, 10.341, 9.956], [7.21, 7.952, 17.699], [6.039, 0.142, 11.071], [4.837, 8.443, 7.865], [1.395, 2.549, 16.4], [6.283, 1.078, 8.481], [0.777, 1.049, 6.446], [7.683, 7.962, 16.111], [5.702, 6.305, 5.436], [0.063, 9.16, 10.08], [7.355, 8.008, 11.298], [7.134, 6.383, 6.309], [3.053, 6.045, 15.374], [3.78, 4.45, 5.182], [2.109, 9.531, 5.321], [1.842, 8.138, 6.162], [5.511, 2.351, 7.835], [8.306, 6.436, 16.079], [2.535, 3.349, 7.135], [4.111, 5.93, 5.832], [8.371, 3.81, 10.426], [6.579, 3.515, 7.612], [0.665, 10.462, 15.588], [2.602, 0.748, 10.418], [2.244, 6.701, 10.876], [9.772, 10.18, 16.283], [9.444, 9.834, 9.188], [4.159, 5.885, 7.456], [8.142, 3.76, 7.334], [2.794, 3.078, 8.704], [3.237, 3.145, 12.118], [3.288, 5.591, 10.376], [0.035, 3.199, 12.707], [8.94, 2.442, 6.734], [2.239, 0.499, 6.019], [9.228, 8.556, 6.676], [8.087, 7.658, 5.907], [5.133, 6.892, 8.299], [8.111, 5.044, 6.309], [3.501, 2.99, 5.871], [4.367, 2.756, 8.904], [4.866, 2.257, 6.361], [1.63, 0.167, 11.521], [2.849, 6.98, 5.513], [7.649, 5.194, 10.927], [3.508, 9.333, 8.194], [3.264, 0.193, 7.3], [6.653, 6.576, 7.851], [2.259, 8.384, 7.731], [9.636, 6.742, 11.644], [1.638, 3.13, 12.293], [4.617, 6.427, 9.79], [6.76, 9.369, 11.991], [0.204, 7.961, 6.219], [2.512, 4.516, 9.408], [7.41, 2.448, 10.479], [7.478, 6.303, 13.264], [8.996, 8.871, 15.83], [3.81, 4.556, 11.552], [8.663, 4.085, 8.845], [6.969, 0.966, 9.973], [3.374, 9.968, 9.694], [10.423, 4.367, 13.853], [8.041, 6.561, 11.755], [1.994, 1.824, 9.345], [3.656, 1.724, 11.288], [9.102, 10.183, 6.424], [2.8, 1.732, 5.088], [9.939, 0.973, 8.653], [10.249, 8.095, 23.276], [6.71, 10.502, 18.077], [4.228, 2.418, 16.937], [6.749, 2.848, 23.278], [1.389, 10.48, 19.919], [1.502, 4.141, 23.65], [3.249, 1.372, 21.888], [1.504, 7.95, 19.918], [10.247, 9.347, 21.692], [3.249, 2.846, 23.276], [4.737, 3.248, 15.249], [10.279, 9.019, 19.62], [3.271, 6.802, 13.983], [8.608, 6.422, 18.318], [8.499, 1.702, 23.702], [3.249, 6.623, 21.89], [6.75, 6.622, 21.89], [8.497, 9.391, 23.65], [8.499, 5.51, 22.177], [0.687, 8.725, 13.183], [10.25, 6.625, 21.886], [1.498, 1.7, 23.7], [1.44, 1.25, 17.909], [5.129, 8.001, 19.515], [3.222, 0.178, 18.085], [10.284, 3.766, 19.591], [3.249, 8.096, 23.277], [4.998, 1.7, 23.702], [10.295, 7.581, 18.101], [8.475, 7.894, 19.826], [10.248, 1.374, 21.89], [6.784, 2.564, 17.992], [7.729, 10.284, 12.941], [5.0, 6.95, 23.702], [4.874, 6.489, 18.18], [6.748, 9.346, 21.694], [10.248, 4.097, 21.696], [10.166, 2.232, 18.304], [6.809, 9.113, 19.55], [8.04, 4.784, 14.668], [6.75, 8.095, 23.277], [1.474, 5.19, 20.051], [1.83, 2.675, 19.296], [4.995, 4.141, 23.651], [8.495, 4.142, 23.652], [6.013, 1.524, 14.646], [6.749, 1.373, 21.89], [4.924, 2.731, 19.7], [8.501, 6.95, 23.702], [4.999, 0.26, 22.177], [8.525, 10.491, 20.001], [1.616, 6.168, 16.206], [3.249, 4.096, 21.692], [3.303, 3.953, 19.668], [6.716, 3.921, 19.549], [1.498, 0.26, 22.175], [4.988, 5.283, 20.046], [4.999, 5.51, 22.178], [4.998, 9.39, 23.65], [8.497, 0.261, 22.177], [6.748, 4.095, 21.694], [4.981, 10.472, 20.047], [3.212, 9.204, 19.533], [1.497, 9.391, 23.648], [10.431, 5.007, 17.954], [8.637, 5.204, 19.957], [3.249, 9.345, 21.693], [10.249, 2.846, 23.278], [1.542, 6.538, 18.376], [1.498, 5.511, 22.178], [1.498, 6.95, 23.702], [8.412, 2.764, 19.91], [3.265, 5.205, 18.142], [4.76, 0.603, 13.117], [7.994, 1.381, 14.188], [0.724, 7.881, 11.456], [6.707, 5.418, 18.179], [8.364, 1.358, 18.396], [4.458, 6.497, 16.157], [6.467, 8.358, 15.214], [5.08, 1.249, 18.292], [6.103, 4.657, 15.058], [0.564, 4.216, 15.915], [8.704, 0.92, 16.112], [5.378, 7.086, 14.034], [10.152, 10.258, 17.887], [3.142, 7.782, 18.073], [3.035, 0.192, 14.044], [10.2, 1.705, 13.349], [1.198, 0.08, 13.573], [3.058, 4.414, 15.185], [4.109, 2.757, 13.403], [9.111, 3.817, 16.006], [9.701, 3.517, 11.328], [7.902, 3.17, 13.488]]}, "run_times": ["melt and quench of 2 cells with the learned potential PET-MAD, 64 runs (167 atoms): 2,313 to 8,141 s each on 4 vCPUs (AMD EPYC, Intel Xeon).", "r²SCAN relaxation, 128 runs (167 atoms): 123 to 738 s each on 16 vCPUs (AMD EPYC, Intel Xeon).", "HSE06 single point, 4 runs (167 atoms): 659 to 696 s each on 16 vCPUs (AMD EPYC)."]}